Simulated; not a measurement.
{"formula": "Cu2CdSiTeSe3", "space_group": "Cm", "property": "infrared spectrum", "method": {"name": "r²SCAN, from the harmonic vibrations at Γ and the Born charges", "program": "dft", "known_error": "In our tests of r²SCAN on 200 measured infrared and Raman lines of 41 crystals, half of the frequencies were within 1.6% and nine in ten within 7%, soft ones worst, but no intensity was compared with a measurement."}, "notes": ["By symmetry, the optical modes are 12A′ + 9A″, seen in both Raman and infrared spectra.", "Only a few kinds of bond are examined in naming a mode's motion, so it may also stretch others.", "The lines are at their harmonic, transverse frequencies. Stability away from Γ wasn't calculated. Intensities are areas, averaged over directions and for a mole of the formula as it's written. A relative one has the largest as 100. Brackets give the direction of the field that is absorbed. Only the main shares of the kinetic energy are given.", "The values leave out spin–orbit coupling.", "The remaining notes are on the crystal's structure and ground state.", "r²SCAN puts Cu's and Ag's filled d levels too high, so such a compound's gap is typically 0.6 to 1.1 eV too narrow, and can close."], "caution": "Some of these results are doubtful; see the notes after them.", "values": {"infrared_active_lines": 21, "strongest_line_cm-1": 393, "its_intensity_km_per_mol": 342, "total_intensity_km_per_mol": 1398, "highest_polar_longitudinal_frequency_cm-1": 405, "lines": [{"frequency_cm-1": 46, "symmetry": "A″ (∥ b)", "relative_intensity": 1, "raman_active": true, "kinetic_energy": "Cd 41%, Se 26%, Cu 22%"}, {"frequency_cm-1": 46, "symmetry": "A′ (⊥ b)", "relative_intensity": 0, "raman_active": true, "kinetic_energy": "Cd 32%, Cu 29%, Se 25%"}, {"frequency_cm-1": 65, "symmetry": "A″ (∥ b)", "relative_intensity": 0, "raman_active": true, "kinetic_energy": "Cu 74%, Se 16%"}, {"frequency_cm-1": 73, "symmetry": "A′ (⊥ b)", "relative_intensity": 1, "raman_active": true, "kinetic_energy": "Cd 61%, Se 17%"}, {"frequency_cm-1": 93, "symmetry": "A′ (⊥ b)", "relative_intensity": 1, "raman_active": true, "kinetic_energy": "Cu 48%, Te 26%, Se 19%"}, {"frequency_cm-1": 96, "symmetry": "A″ (∥ b)", "relative_intensity": 2, "raman_active": true, "kinetic_energy": "Cu 57%, Se 34%"}, {"frequency_cm-1": 138, "symmetry": "A′ (⊥ b)", "relative_intensity": 13, "raman_active": true, "kinetic_energy": "Cu 75%"}, {"frequency_cm-1": 142, "symmetry": "A″ (∥ b)", "relative_intensity": 32, "raman_active": true, "kinetic_energy": "Cu 33%, Se 33%, Cd 30%"}, {"frequency_cm-1": 143, "symmetry": "A′ (⊥ b)", "relative_intensity": 28, "raman_active": true, "kinetic_energy": "Cd 38%, Cu 29%, Te 24%"}, {"frequency_cm-1": 159, "symmetry": "A″ (∥ b)", "relative_intensity": 0, "raman_active": true, "kinetic_energy": "Se 58%, Te 34%"}, {"frequency_cm-1": 159, "symmetry": "A′ (⊥ b)", "relative_intensity": 0, "raman_active": true, "kinetic_energy": "Te 41%, Se 33%, Cu 22%"}, {"frequency_cm-1": 174, "symmetry": "A″ (∥ b)", "relative_intensity": 9, "raman_active": true, "kinetic_energy": "Se 65%, Cu 23%", "motion": "stretches Cu–Se"}, {"frequency_cm-1": 177, "symmetry": "A′ (⊥ b)", "relative_intensity": 3, "raman_active": true, "kinetic_energy": "Se 74%"}, {"frequency_cm-1": 179, "symmetry": "A″ (∥ b)", "relative_intensity": 5, "raman_active": true, "kinetic_energy": "Se 44%, Cu 35%, Te 20%", "motion": "stretches Cu–Se"}, {"frequency_cm-1": 183, "symmetry": "A′ (⊥ b)", "relative_intensity": 22, "raman_active": true, "kinetic_energy": "Se 53%, Cu 28%, Te 16%", "motion": "stretches Cu–Se"}, {"frequency_cm-1": 189, "symmetry": "A′ (⊥ b)", "relative_intensity": 6, "raman_active": true, "kinetic_energy": "Se 71%"}, {"frequency_cm-1": 194, "symmetry": "A″ (∥ b)", "relative_intensity": 2, "raman_active": true, "kinetic_energy": "Se 72%, Cu 27%", "motion": "stretches Cu–Se"}, {"frequency_cm-1": 198, "symmetry": "A′ (⊥ b)", "relative_intensity": 2, "raman_active": true, "kinetic_energy": "Se 90%"}, {"frequency_cm-1": 357, "symmetry": "A′ (⊥ b)", "relative_intensity": 82, "raman_active": true, "kinetic_energy": "Si 87%"}, {"frequency_cm-1": 361, "symmetry": "A″ (∥ b)", "relative_intensity": 99, "raman_active": true, "kinetic_energy": "Si 83%, Se 17%", "motion": "stretches Si–Se"}, {"frequency_cm-1": 393, "symmetry": "A′ (⊥ b)", "relative_intensity": 100, "raman_active": true, "kinetic_energy": "Si 85%", "motion": "stretches Si–Se"}]}, "structure": {"cell": {"a": 8.287, "b": 8.237, "c": 6.878, "beta": 126.03}, "sites": [["Cu", "4b", 0, 0.2373, 0], ["Cd", "2a", 0.4943, 0, 0.4776], ["Si", "2a", 0.9767, 0, 0.4798], ["Te", "2a", 0.3524, 0, 0.7599], ["Se", "2a", 0.8913, 0, 0.7448], ["Se", "4b", 0.3576, 0.2779, 0.2237]], "relaxed_in": "r²SCAN", "starting_structure": "a calculated one from the Open Quantum Materials Database"}, "ground_state": {"method": "r²SCAN", "program": "dft", "energy_above_hull_meV_per_atom": 21, "magnetic_order": "none"}, "notes_on_the_results": {"notes": ["The second strongest line, at 361 cm⁻¹, is 99% as strong as the strongest, so a small error could make them change places.", "The Born charges, as means over directions and each element's atoms, are 0.93 for Cu, 2.41 for Cd, 2.57 for Si, −1.29 for Te and −1.85 for Se. A line's dipole needn't follow from the mean Born charges, since their principal values run from 1.86 to 2.72 for Cd, from −1.97 to −0.66 for Te and from −2.71 to −1.13 for Se."]}, "run_times": {"this_property": ["r²SCAN DFPT Γ-point phonons, permittivity and Born charges with their ground state (8 atoms, 200 k-points, further k-points of its own for the field's response): 3.0 min on 16 vCPUs (AMD EPYC)."]}}